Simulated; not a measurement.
{"formula": "Sr4MgRu3O12", "space_group": "Im-3m", "property": "Mössbauer parameters", "of": {"nucleus": "99Ru"}, "method": {"name": "r²SCAN", "program": "dft", "known_error": "In our tests its isomer shifts missed 11 measured ones by 0.06 mm/s on average, of a range of 1.9."}, "notes": ["The parameters are for atoms at rest. Velocities are for the γ ray of 89.4 keV. The coupling is eQVzz, for the excited level's tabulated quadrupole moment Q of +231 mb (Stone, IAEA, INDC(NDS)-0833, 2021).", "The hyperfine field rests on the calculated magnetic order, leaves out its orbital and dipolar parts, which can be as large, and isn't given as a value. In our tests on two oxides, with parallel spins, it was 0.9 and 2.9 times the measured one.", "The isomer shift is against Ru metal, from the density at the nucleus by a straight line that is fitted to the measured shifts of 11 sites. Four of those are complex ions, which we calculated in salts of our own choice. We haven't compared this nucleus's calculated couplings with measured ones.", "The gradients are those of the magnetic state, whose order, uneven filling of the orbitals or slight distortion can give a site a gradient or an asymmetry that the structure's symmetry forbids.", "The gradient at Ru depends on how its open d shell is filled, which spin–orbit coupling, left out here, can change. In our tests on four salts of Fe with nearly degenerate d orbitals, the splittings were mostly 1.6 to 3 times too large.", "A range runs over a site's atoms, which the magnetic state makes differ.", "The remaining notes are on the crystal's structure and ground state.", "Without a U, r²SCAN can turn an insulating oxide or halide with moments into a metal.", "r²SCAN can give a metal moments that are too large, or that the real one lacks, and can choose the wrong order."], "caution": "The crystal's structure or ground state is in some doubt; see the notes after the results.", "values": {"sites": {"Ru": {"isomer_shift_mm_per_s": {"from": -0.23, "to": -0.04}, "quadrupole_coupling_mm_per_s": {"from": -1.17, "to": -0.71}, "Vzz_1e21_V_per_m2": {"from": -15.1, "to": -9.1}, "asymmetry": {"from": 0.0, "to": 0.57}, "Vzz_axis": "along ⟨100⟩ (towards a neighbouring O)", "contact_hyperfine_field_T": null}}}, "structure": {"cell": {"a": 7.872}, "sites": [["Sr", "8c", 0.25, 0.25, 0.25], ["Mg", "2a", 0, 0, 0], ["Ru", "6b", 0, 0.5, 0.5], ["O", "12d", 0.25, 0, 0.5], ["O", "12e", 0.2573, 0, 0]], "relaxed_in": "r²SCAN", "starting_structure": "a calculated one from the Alexandria database"}, "ground_state": {"method": "r²SCAN", "program": "dft", "energy_above_hull_meV_per_atom": 41, "magnetic_order": "antiferromagnetic"}, "notes_on_the_results": {"notes": ["At Ru the calculation gives a contact hyperfine field of size 43.6 T.", "By Löwdin's projections, Ru's d orbitals hold 6.04 electrons, and dxy + dx²−y² − (dxz + dyz)/2 − dz² is −0.13, with z along the axis of Vzz. These counts move charge from anions to cations, so they compare only between sites with like neighbours, and to about 0.03 electron. A positive imbalance makes Vzz more positive, but uneven p orbitals, which aren't counted, often outweigh it.", "The remaining notes are on the crystal's structure and ground state.", "In its magnetic order, a distortion strains the crystal by up to 1.1% and shifts atoms by up to 0.03 Å, which is averaged out in the structure that is given.", "The ground state leaves out spin–orbit coupling, which is strong on Ru, and can change or remove the moments, and with them the order and any gap."]}, "run_times": {"this_property": ["r²SCAN single point with electric field gradients, 2 runs (40 atoms, spin-polarised): 22 s (108 k-points) and 55 s (200 k-points) on 16 vCPUs.", "r²SCAN single point (40 atoms, 256 k-points, spin-polarised): 52 s on 16 vCPUs (AMD EPYC).", "Together these used 34 vCPU-minutes."]}}